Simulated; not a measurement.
{"formula": "Ag2TiTe3O12", "space_group": "C2/m", "property": "band gap under pressure", "method": {"name": "r²SCAN, from cells of slightly less and more volume with the shape and atoms relaxed, at 0 K", "program": "dft", "known_error": "In our tests of r²SCAN on nine mostly stiff crystals without moments, the gap's dE/d ln V was on average 1.0 eV from the measured one and its dE/dP 7 meV per GPa, though a soft crystal's error per GPa can be many times that."}, "notes": ["The slopes leave out spin–orbit coupling, which can change them.", "The remaining notes are on the crystal's structure and ground state.", "r²SCAN puts Cu's and Ag's filled d levels too high, so such a compound's gap is typically 0.8 to 1.5 eV too narrow, and can close."], "values": {"gap_slope_with_pressure_meV_per_GPa": 37.9, "gap_slope_with_log_volume_eV": -5.02, "least_direct_gap_slope_with_log_volume_eV": -4.22, "hydrostatic_bulk_modulus_GPa": 132}, "structure": {"cell": {"a": 12.376, "b": 7.145, "c": 7.17, "beta": 124.85}, "sites": [["Ag", "4e", 0.25, 0.25, 0], ["Ti", "2c", 0, 0, 0.5], ["Te", "2a", 0, 0, 0], ["Te", "4f", 0.25, 0.25, 0.5], ["O", "4i", 0.0679, 0, 0.8225], ["O", "4i", 0.3215, 0, 0.5659], ["O", "8j", 0.1283, 0.1909, 0.5677], ["O", "8j", 0.1268, 0.1968, 0.1752]], "relaxed_in": "r²SCAN", "starting_structure": "a guess, made by putting other elements into another crystal's structure, and relaxing or resizing it with learned potentials"}, "ground_state": {"method": "r²SCAN", "program": "dft", "energy_above_hull_meV_per_atom": 0, "band_gap_eV": 1.39, "band_gap_with_spin_orbit_eV": 1.35, "magnetic_order": "none"}, "notes_on_the_results": {"notes": ["With 2% less and more volume (steps of 0.02 in ln V), and the shape and atoms relaxed, the pressure changes by +2.76 and −2.54 GPa, which is a bulk modulus of 132 GPa. Each 1% of volume changes a by 0.31%, b by 0.37% and c by 0.28%, and the angles too.", "The r²SCAN gap changes by +101 meV when squeezed and by −100 meV when stretched, so dE/d ln V is −5.02 eV and dE/dP is 37.9 meV per GPa.", "The least direct gap changes by +84 meV when squeezed and by −85 meV when stretched, so its dE/d ln V is −4.22 eV and its dE/dP is 31.9 meV per GPa."]}, "run_times": {"this_property": ["r²SCAN relaxation in a fixed cell, 7 runs (18 atoms, 144 k-points): from 12 s (2 steps) to 23 s (4 steps) on 16 vCPUs (AMD EPYC), summing to 2.1 min.", "r²SCAN single point with band energies, 2 runs (18 atoms, 48 k-points, bands at 50 k-points): 8 to 9 s each on 16 vCPUs (AMD EPYC).", "r²SCAN single point with band energies (18 atoms, 48 k-points, bands at 24 k-points): 14 s on 4 vCPUs (AMD EPYC).", "Together these used 39 vCPU-minutes."]}}